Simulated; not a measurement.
{"formula": "La2Au4ZnSn", "space_group": "P-3m1", "property": "Bader charges", "method": {"name": "r²SCAN, with Bader's analysis of the density", "program": "our DFT code", "known_error": "In our tests on over 100 crystals, our DFT code's and VASP's mean charges of an element differed by 0.01 e in the median, and by about 0.3 e at most, in perchlorates, where our DFT code's match a calculation with all the electrons."}, "notes": ["Sites are numbered by element in the order of the structure's list, and are given only where an element's atoms differ by 0.05 e or more.", "A Bader charge is not an oxidation state: in a salt it's usually smaller, and in an alloy it also counts how the atoms share the space.", "Our own script averages the atoms' charges, and gives any maximum of the density on a bond between two like atoms of a non-metal or metalloid to those atoms.", "Electrons between the atoms, as in an electride, count as an atom's unless the density has a maximum there.", "The values leave out spin–orbit coupling."], "structure": {"cell": {"a": 4.721, "c": 9.622}, "sites": [["La", "2d", "1/3", "2/3", 0.2493], ["Au", "2d", "1/3", "2/3", 0.6069], ["Au", "2d", "1/3", "2/3", 0.9275], ["Zn", "1a", 0, 0, 0], ["Sn", "1b", 0, 0, 0.5]], "relaxed_in": "r²SCAN", "starting_structure": "a calculated one from the Open Quantum Materials Database"}, "values": {"mean_charges_e": {"La": 1.66, "Au": -0.94, "Zn": 0.32, "Sn": 0.1}, "charges_of_unlike_sites_e": {"Au1": -0.99, "Au2": -0.88}, "mean_basin_volumes_Å3": {"La": 21.5, "Au": 25.2, "Zn": 17.1, "Sn": 24.9}}, "ground_state": {"method": "r²SCAN", "program": "our DFT code", "energy_above_hull_meV_per_atom": 59, "magnetic_order": "none"}, "run_times": {"this_property": ["Our DFT code, r²SCAN single point with Bader charges (8 atoms, 540 k-points): 22 s on 4 vCPUs (AMD EPYC)."]}}